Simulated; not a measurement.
{"step": "NH3* → NH2* + H*", "face": "δ-Ni₂Si(100)", "about": "Part of a network of reactions for the thermal atomic layer deposition of Ni2Si on itself. The slab was cut from the crystal at rev-vdW-DF2's lattice (a = 5.016, b = 3.715, c = 7.040 Å), and is 6.9 Å thick, with its lowest 44% of atoms held and Ni outermost. In rev-vdW-DF2 it had the lowest surface energy, by only 1 to 3%, of 57 endings of 9 low-index faces that aren't polar, each in its smallest cell, at chemical potentials midway between those of the film's equilibria with its two neighbouring solids. In rev-vdW-DF2's tests of this slab with Cl, CO and an adatom, a finer k-mesh than the energies' moved an energy of adsorption by up to 0.007 eV (0.5%), a wider cell (where the site was the same) by 0.009 eV (0.7%), and more held layers by 0.07 eV (5.0%), where the percentages are of those energies' mean size. The film is taken to be this form of the crystal, though it may grow in another, or be amorphous.", "method": "Plane-wave PAW DFT in our DFT code. rev-vdW-DF2 made the structures and vibrations, from starts that learned potentials proposed, and r²SCAN+rVV10, optB88-vdW and RPBE are single points on those structures. optB88-vdW is close kin to rev-vdW-DF2, so their agreement shows little, and RPBE has no dispersion, so it binds large fragments too weakly. A star marks what is adsorbed. Each fragment is alone in its cell on a clean face, where a film that grows is crowded and rough. Energies are electronic, with no zero-point energy unless they say so. The slab is Ni48Si24, with its lowest 32 atoms held, in a cell of 1.05 nm² by 22.5 Å, with a dipole correction. Its k-mesh is 2×2 shifted for structures and 3×3 for energies, which are extrapolated from a Gaussian smearing of 0.2 eV. Each energy had a search for lower electronic states. rev-vdW-DF2's also tested for a magnet, and the other methods have spin only where it found one. Wavenumbers are with the slab held still, so by the reduced mass the stretch of a bond to one of its atoms is too low, by up to about half where that atom is much the lighter. Reactants and products are each at their lowest found, and apart, from runs that aren't among those timed here. Free molecules and solids were relaxed in rev-vdW-DF2 too, in cells and meshes of their own, and each method has one cutoff for them and the slab. Atoms count as bonded within 1.22 times the sum of their covalent radii plus 0.1 Å, and hollows of different stacking aren't told apart.", "search": "The learned potential PET-MAD began 18 scans and 40 guesses with the bonds half made, and refined the lowest, which it also tried at 24 other places. Another learned potential climbed from 32 copies of the lowest tops. DFT tried 4 of the lowest paths, and a lower one may exist. Moves between sites and conformers are taken to be faster than the step. One calculator jumped between all these structures, which is the likely cause of any warning on its trajectory's energy.", "known_errors": ["Against 15 barriers of small molecules on Ru, Rh, Ir and NiAl, derived from measurements (three are those of functionals that match molecular beams, one of them RPBE), the mean absolute error was 0.41 eV (46% of the mean size) in rev-vdW-DF2, 0.50 (55%) in r²SCAN+rVV10, 0.35 (39%) in optB88-vdW and 0.16 (18%) in RPBE. On average rev-vdW-DF2 put the 7 from the gas 0.56 eV (77%) too low, the 5 splittings on the surface 0.29 eV (31%) too low and the 3 recombinations 0.28 eV (22%) too high. In rev-vdW-DF2, 29 differences between them of over 0.2 eV (0.87 on average) were 58% off, and 86% had the right sign. So rev-vdW-DF2 missed our pass mark (0.2 eV and 25%, with differences under 50% off and 85% right in sign). RPBE met it. Trends between faces are barely tested. No measured case had a halogen, a precursor or a large ligand, or was on Mo or a silicide.", "A random 162 steps were searched again on PET-MAD alone, about three times as hard and from another seed. In rev-vdW-DF2 its top was over 0.1 eV lower (about 14% of a typical barrier) in 24, and that much higher in 11. Only 10 of the lower ones were converged saddles that lead to the products, and those were at most 0.5 eV lower.", "As a test of the program alone, VASP made r²SCAN+rVV10 single points on the same structures for 1099 steps of smaller fragments without spin. Its barriers differed from our DFT code's by a mean 0.004 eV (0.6% of their mean size), and by at most 0.03."], "outcome": "The top is a saddle that was converged on DFT's forces, with a negative curvature along its mode. DFT relaxations from its two sides gave the structures before and after it. Those could stop at 0.05 eV/Å, so either may be a shelf and no true minimum.", "top_above_the_reactants_eV": {"rev-vdW-DF2": 1.46, "r²SCAN+rVV10": 1.52, "optB88-vdW": 1.5, "RPBE": 1.66, "range": "0.20 eV, 13% of their mean size (0.06 eV without RPBE)"}, "top_above_the_free_molecule_eV": {"rev-vdW-DF2": 0.23, "r²SCAN+rVV10": 0.15, "optB88-vdW": 0.29, "RPBE": 0.83, "range": "0.68 eV, 181% of their mean size (0.14 eV without RPBE)", "signs": "agree"}, "reaction_energy_eV": {"rev-vdW-DF2": 0.16, "r²SCAN+rVV10": 0.1, "optB88-vdW": 0.2, "RPBE": 0.32, "range": "0.22 eV, 113% of their mean size (0.10 eV without RPBE)", "signs": "agree"}, "rates": {"about": "By transition-state theory, at kT/h over the highest in free energy of the top and the two sides, with no tunnelling, diffusion or count of equivalent paths. Where two fragments meet, a constant is per site, and is to be multiplied by both coverages. The adsorbate's atoms vibrate harmonically on a rigid slab, with imaginary modes and those under 50 cm⁻¹ raised to that, which understates the entropy of what is loosely bound.", "°C": [200, 300, 400], "forward": {"rev-vdW-DF2_zero_point_change_to_the_top_eV": -0.16, "rev-vdW-DF2_prefactor_over_the_top_at_300_°C_per_s": "7.5e+11", "log10_rate_constant_per_s": {"rev-vdW-DF2": [-1.9, 0.5, 2.2], "r²SCAN+rVV10": [-2.6, 0.0, 1.7], "optB88-vdW": [-2.4, 0.1, 1.9], "RPBE": [-4.0, -1.2, 0.7], "range": [2.1, 1.7, 1.5], "range_without_RPBE": [0.7, 0.5, 0.5]}}, "backward": {"rev-vdW-DF2_zero_point_change_to_the_top_eV": -0.02, "rev-vdW-DF2_prefactor_over_the_top_at_300_°C_per_s": "1.4e+13", "log10_rate_constant_per_s": {"rev-vdW-DF2": [-0.6, 1.9, 3.6], "r²SCAN+rVV10": [-1.8, 0.8, 2.7], "optB88-vdW": [-0.6, 1.9, 3.6], "RPBE": [-0.9, 1.6, 3.3], "range": [1.2, 1.1, 0.9], "range_without_RPBE": [1.2, 1.1, 0.9]}}, "from_the_gas": {"about": "Of an ideal gas that is trapped at every collision, and then either leaves or takes this step, on 15 sites a nm².", "collisions_per_site_and_s_at_10_Pa": [20000.0, 18000.0, 16000.0], "log10_chance_per_collision": {"rev-vdW-DF2": [-5.1, -4.7, -4.4], "r²SCAN+rVV10": [-4.2, -4.0, -3.8], "optB88-vdW": [-5.7, -5.2, -4.8], "RPBE": [-11.4, -10.0, -8.9], "range": [7.2, 6.0, 5.1], "range_without_RPBE": [1.5, 1.2, 1.0]}}}, "in_rev-vdW-DF2": {"apart": {"NH3*": "N to 1 Ni", "H*": "H to 2 Ni", "NH2*": "N to 1 Ni and 1 Si"}, "along_the_path": {"before": {"eV_against_the_top_on_the_structures_mesh": -0.77, "parting_N1–H2_Å": 1.03, "bonded": "N to 1 Si"}, "top": {"eV_against_the_top_on_the_structures_mesh": 0.0, "parting_N1–H2_Å": 1.4, "bonded": "N to 1 Ni and 1 Si; H to 1 Ni"}, "after": {"eV_against_the_top_on_the_structures_mesh": -1.36, "parting_N1–H2_Å": 3.19, "bonded": "N to 1 Ni and 1 Si; H to 2 Ni"}}, "at_the_top": {"bonds_to_the_slab_Å": {"N1–Si(s)": [1.96], "N1–Ni(s)": [2.08], "H2–Ni(s)": [1.54]}, "own_bonds_Å": {"N1–H3": 1.03, "N1–H4": 1.03}, "bader_charge_e": -0.28, "bader_charges_e": {"N1": -1.19, "H2": 0.12, "H3": 0.4, "H4": 0.4}, "work_function_eV": {"clean": 4.95, "with_it": 4.29}, "d_band_centre_of_the_bonded_atoms_when_clean_eV": -1.33, "largest_move_of_a_slab_atom_Å": 0.08, "wavenumbers_cm-1": "1063i 122 229 348 466 674 951 1016 1479 1730 3310 3412", "structure_Å": "N1 0.00 0.00 1.21; H2 0.93 0.99 1.54; H3 0.41 -0.80 1.72; H4 -0.82 0.36 1.71; Si(s) -0.40 -0.42 -0.66; Ni(s) 1.18 1.25 0.05"}}, "notes": ["No barrier was sought between the gas and its adsorbed state."], "run_times": ["a search for a fragment's poses with the learned potential PET-MAD (76 atoms): 81 s on 16 vCPUs (AMD EPYC).", "a search for a step's saddles with the learned potential PET-MAD (76 atoms): 526 s on 16 vCPUs (AMD EPYC).", "rev-vdW-DF2 search for a saddle and its ends in our DFT code, with the learned potential PET-MAD choosing the steps, 2 runs (76 atoms): 797 to 882 s each on 16 vCPUs (Intel Xeon).", "rev-vdW-DF2 relaxation of a slab in our DFT code (72 atoms): 23 s on 16 vCPUs (AMD EPYC).", "rev-vdW-DF2 single point on a slab in our DFT code, with a search for lower electronic states, 3 runs (72 to 76 atoms): 21 to 200 s each on 16 vCPUs (AMD EPYC).", "r²SCAN+rVV10 single point on a slab in our DFT code, with a search for lower electronic states, 2 runs (72 to 76 atoms): 89 to 162 s each on 16 vCPUs (AMD EPYC, Intel Xeon).", "optB88-vdW single point on a slab in our DFT code, with a search for lower electronic states, 2 runs (72 to 76 atoms): 32 to 34 s each on 16 vCPUs (AMD EPYC).", "RPBE single point on a slab in our DFT code, with a search for lower electronic states, 2 runs (72 to 76 atoms): 26 to 37 s each on 16 vCPUs (AMD EPYC, Intel Xeon).", "searches for saddles and their ends with a learned potential, and not DFT (76 atoms): 22 s on one shared H100.", "rev-vdW-DF2 force constants of an adsorbate by finite differences in our DFT code (76 atoms): 676 s on 16 vCPUs (Intel Xeon)."]}